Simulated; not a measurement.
{"step": "H in the O vacancy + H on a nearby anion → the vacancy + H₂, in a cell of charge +2", "site": "a vacancy of O", "place": "2.5 Å into the amorphous InGaZnO₄ from interface 2, amorphous InGaZnO₄ over amorphous Al₂O₃", "stack": "amorphous Al₂O₃ on amorphous InGaZnO₄", "series": ["the reactions of one O vacancy (at O76, a vacancy of O) in a stack of amorphous Al₂O₃ on amorphous InGaZnO₄, by the reagent", "the step H in the O vacancy + H on a nearby anion → the vacancy + H₂, in a cell of charge +2, at the O vacancy of amorphous InGaZnO₄ in a stack of amorphous Al₂O₃ on amorphous InGaZnO₄, by its depth at interface 2, amorphous InGaZnO₄ over amorphous Al₂O₃", "H in the O vacancy + H on a nearby anion → the vacancy + H₂, in a cell of charge +2, at the vacancy that O76 leaves in a stack of amorphous Al₂O₃ on amorphous InGa₃Zn₂O₈, and in stacks made from the same glass, by the channel's share of In among In and Ga"], "model": "The clean cell has 270 atoms and is 11.0 × 11.0 Å in the plane. It repeats 14 Å of amorphous InGaZnO₄ and 11 Å of amorphous Al₂O₃, with no vacuum. The periodic stack has 14 Å of amorphous InGaZnO₄ and 11 Å of amorphous Al₂O₃, with two abrupt interfaces and no hydrogen. Both glasses were melted and quenched together, with walls to keep their cations from mixing, on the learned potential NEP89, and then annealed on the learned potential PET-MAD, while a restraint kept the layers from polarising along the normal. This one was chosen from 8 that r²SCAN relaxed, by their energies, gaps, built-in fields and odd coordinations. r²SCAN aged it by keeping whichever of 630 local disturbances lowered it, and relaxed its atoms and its period at a fixed area. The disorder of so small a cell leaves a built-in field of about 0.4 V/nm in the amorphous InGaZnO₄, in r²SCAN. It is one model of many possible local structures.", "method": "Plane-wave PAW DFT in our DFT code, with waves that fade out about a cutoff of 510 eV and end at 561, the one k-point (¼, ¼, ¼) and 0.01 eV of Gaussian smearing. A model of springs sketched routes for this step, with its possible partners and the sides from which they meet. A learned potential followed those, and proposed 4 routes. The meta-GGA r²SCAN took a single point at each one's top, and relaxed the ends of each, with all atoms free in a fixed lattice. It ran a climbing-image nudged elastic band of five inner images on 1 of them. The screened hybrid HSE06 then relaxed that route's ends and band again. The values in the double range-separated hybrid HISS are single points on HSE06's structures. A charge's periodic images are removed by this study's own solution of Komsa and Pasquarello's model for layered dielectrics. A band edge is the bulk's in the same functional, lined up by the potential in its layer. Every functional's start, top and end were solved with a search for lower electronic states. This is one step at one site of one model, and another mechanism can be lower. The energies have no vibrations, tunnelling or temperature.", "known_errors": "Against 10 measured activation energies of H₂'s reaction with dangling bonds and of the H's loss, with zero-point terms, HSE06 was 0.35 eV off on average (16% of their size). That missed our marks, but beat predicting no change between like cases. The others' mean misses were: HISS 0.36 eV (17%), r²SCAN 0.39 eV (18%). At the Si and Ge of a channel, its barriers counted from H₂ in the gas were on average 0.33 eV too low (21%), and its energies to free an H atom 0.48 eV too high (18%). Some of the measured barriers count from H₂ dissolved in the oxide, which could move that first error by 0.1 eV (6%) either way. Those are all in Si, SiGe, SiC or SiO₂, and no other material's, passivant's or step's energy was checked. In 162 cases drawn at random, a wider search from another seed found a top over 0.1 eV lower in r²SCAN for 11, by up to 1.05 eV (65% of its barrier). In 124 cases, VASP's r²SCAN barrier on the same structures differed by 0.01 eV on average (0.9%).", "notes": ["In HSE06 and r²SCAN the program warned that an end may lie above its minimum, which would make the barrier from it too low.", "In r²SCAN another route's start, with the reactants placed otherwise, lies 0.49 eV under this one's, so the barrier from there is that much higher.", "The two paths differ in whether Zn48–O67 changes, so some of the functionals' spread may come from that."], "conventions": "The reaction energy is the end's less the start's. Each is this route's own local minimum, with the reactants or the products side by side, and their lowest form can lie well under it. Atoms keep their numbers in the clean stack, but for added ones and the site's own H, which follow those, and z runs across the layers. Each near atom is given in one periodic image, so a bond may cross the cell's edge. An IAO charge is an atom's charge in our DFT code's intrinsic atomic orbitals. This thin cell's gap is wider than the bulk's, so it can hold a carrier on atoms that it would leave in a thick layer.", "bonds_in_HSE06": {"broken": ["In28–H271", "O214–H272"], "formed": ["In26–O214", "H271–H272"]}, "reverse_barrier_eV": {"r²SCAN": 0.82}, "reaction_energy_eV": {"HSE06": 0.38, "HISS": 0.46, "r²SCAN": 0.15}, "agreement_of_the_functionals": {"spread_of_the_barrier": "0.14 eV, or 13% of HSE06's barrier", "all_give_the_reaction_energy_one_sign": true}, "paths": {"HSE06": {"distance_along_it_angstrom": [0.0, 1.23, 2.57, 3.5, 5.12, 6.73, 8.31], "uncorrected_energy_eV": [0.0, 0.3, 0.86, 1.2, 0.56, 0.39, 0.41], "lengths_angstrom": {"Ga20–H271": [3.05, 3.11, 3.49, 3.7, 3.25, 3.89, 3.69], "In26–O214": [2.8, 2.84, 2.74, 2.48, 2.54, 2.57, 2.49], "In26–H271": [2.56, 2.59, 2.72, 2.74, 3.04, 3.75, 3.54], "In28–H271": [1.76, 1.74, 1.8, 2.0, 2.38, 2.86, 2.64], "Zn48–H271": [2.7, 2.8, 3.21, 3.35, 3.0, 2.76, 2.75], "O214–H272": [1.0, 0.98, 0.98, 1.34, 2.37, 3.23, 3.08], "H271–H272": [2.54, 2.29, 1.61, 0.92, 0.76, 0.75, 0.76]}}, "r²SCAN": {"distance_along_it_angstrom": [0.0, 1.72, 3.26, 5.63, 6.33, 7.84, 8.72], "uncorrected_energy_eV": [0.0, 0.67, 1.05, 0.19, 0.17, 0.29, 0.19], "lengths_angstrom": {"Ga20–H271": [3.06, 3.21, 3.69, 3.35, 3.74, 3.62, 3.71], "In26–O214": [2.79, 2.83, 2.46, 2.51, 2.5, 2.46, 2.46], "In26–H271": [2.55, 2.65, 2.73, 3.31, 3.58, 3.22, 3.52], "In28–H271": [1.77, 1.76, 2.0, 2.68, 2.82, 2.96, 2.68], "Zn48–O67": [2.73, 2.17, 2.12, 2.14, 2.16, 2.35, 2.28], "Zn48–H271": [2.63, 3.01, 3.36, 2.81, 2.76, 2.32, 2.73], "O214–H272": [1.0, 0.98, 1.32, 2.86, 3.1, 3.49, 3.05], "H271–H272": [2.55, 2.1, 0.93, 0.75, 0.75, 0.75, 0.76]}}}, "hydrogen's_vibrations_in_r²SCAN": {"moving_atoms_with_all_others_held": ["H271", "H272"], "harmonic_modes_per_cm": {"start": [486, 704, 889, 1294, 1579, 2919], "top": ["656i", 493, 1028, 1271, 1540, 1982], "end": [177, 301, 422, 518, 726, 4176]}, "zero_point_energy_to_add_eV": {"barrier": {"H": -0.096, "D": -0.068}, "reverse_barrier": {"H": 0.0, "D": 0.0}, "reaction_energy": {"H": -0.096, "D": -0.068}}}, "rates": {"about": "Estimates as (kT/h) exp(−barrier/kT), with any zero-point term above, and with no entropy or tunnelling. They are for atoms that already lie as at that end, so the supply of a reactant isn't in them. A barrier under 0.15 eV has none, nor has a path with no top between its ends, or an end that is held or that lies over a dip. The isotope ratio is from the harmonic partition functions of the modes above. An error of 0.1 eV is a factor of 18 at 125 °C, and of 6 at 400 °C.", "forward at 125 °C": {"spread_in_decades": 1.8, "rate_over_that_with_D_for_every_moving_H": 2.5}, "forward at 400 °C": {"spread_in_decades": 1.0}, "reverse at 125 °C": {"log10_per_second": {"r²SCAN": 2.5}, "spread_in_decades": 2.2}, "reverse at 400 °C": {"log10_per_second": {"r²SCAN": 7.0}, "spread_in_decades": 1.3}}, "electrons_in_HSE06": {"gap of amorphous InGaZnO₄, eV": 2.62, "start": {"iao_charges": {"H271": -0.2, "H272": 0.38, "Ga20": 1.02, "Zn48": 1.5, "In28": 1.06, "In26": 1.19, "O214": -0.77}}, "top": {"iao_charges": {"H271": -0.14, "H272": 0.19, "Ga20": 1.02, "Zn48": 1.51, "In28": 1.2, "In26": 1.23, "O214": -0.86}}, "end": {"iao_charges": {"H271": 0.04, "H272": 0.0, "Ga20": 1.02, "Zn48": 1.5, "In28": 1.26, "In26": 1.22, "O214": -0.85}}}, "ends_in_HSE06": {"start": [{"atom": "H271", "bonds_angstrom": {"In28": 1.76}}, {"atom": "H272", "bonds_angstrom": {"O214": 0.996}}, {"atom": "Ga20", "bonds_angstrom": {"O265": 1.79, "O87": 1.812, "O63": 1.899, "O91": 1.935}, "bond_angles_degrees": [92.1, 96.1, 106.6, 114.6, 119.2, 119.8]}, {"atom": "Zn48", "bonds_angstrom": {"O247": 1.911, "O93": 1.961, "O121": 1.992}, "bond_angles_degrees": [114.9, 116.5, 124.0]}, {"atom": "In28", "bonds_angstrom": {"H271": 1.76, "O114": 2.045, "O77": 2.135, "O94": 2.206, "O214": 2.411}}, {"atom": "In26", "bonds_angstrom": {"O80": 2.059, "O198": 2.108, "O93": 2.142, "O69": 2.154, "O87": 2.206}}, {"atom": "O214", "bonds_angstrom": {"H272": 0.996, "Al177": 1.816, "Al148": 2.09, "In28": 2.411}, "bond_angles_degrees": [94.1, 95.9, 99.5, 114.1, 118.7, 134.1]}], "end": [{"atom": "H271", "bonds_angstrom": {"H272": 0.756}}, {"atom": "H272", "bonds_angstrom": {"H271": 0.756}}, {"atom": "Ga20", "bonds_angstrom": {"O265": 1.797, "O87": 1.802, "O63": 1.903, "O91": 1.932}, "bond_angles_degrees": [90.9, 94.9, 113.6, 115.2, 117.8, 118.1]}, {"atom": "Zn48", "bonds_angstrom": {"O247": 1.914, "O93": 1.927, "O121": 2.004}, "bond_angles_degrees": [108.1, 121.6, 121.7]}, {"atom": "In28", "bonds_angstrom": {"O114": 2.007, "O94": 2.093, "O77": 2.113, "O214": 2.157}, "bond_angles_degrees": [73.7, 90.2, 104.8, 109.1, 142.2, 150.6]}, {"atom": "In26", "bonds_angstrom": {"O80": 2.083, "O93": 2.11, "O69": 2.12, "O198": 2.192, "O87": 2.295, "O214": 2.49}}, {"atom": "O214", "bonds_angstrom": {"Al177": 1.795, "Al148": 1.952, "In28": 2.157, "In26": 2.49}, "bond_angles_degrees": [88.9, 99.2, 108.1, 112.4, 114.2, 128.9]}]}, "near_atoms_in_HSE06_angstrom": {"start": {"H272": [-0.11, -1.2, -0.72], "H271": [-0.22, -0.23, 1.63], "O214": [0.28, -0.41, -1.16], "In28": [-0.48, 1.13, 0.54], "In26": [1.44, -1.99, 0.83], "O94": [1.37, 1.82, -0.44], "O93": [-0.61, -2.43, 0.39], "Al148": [2.22, 0.37, -1.3], "Al177": [-0.61, -0.47, -2.74], "O80": [2.54, -0.3, 0.44], "O114": [-2.23, 1.51, -0.45], "O194": [-2.27, -0.76, -2.18], "O77": [-0.96, 2.56, 2.05], "O267": [-0.82, 1.15, -3.39], "O87": [1.97, -1.5, 2.91], "O69": [2.2, -2.95, -0.95], "Zn48": [-1.41, -2.59, 2.17], "O197": [1.85, 0.83, -3.01], "O63": [1.78, 1.7, 2.94], "O222": [-0.1, -2.03, -3.28], "O99": [0.12, 3.52, -2.13], "Ga20": [1.84, 0.04, 3.85], "O198": [2.22, -3.78, 1.63], "O121": [-3.4, -2.44, 2.21], "O67": [-1.89, -1.07, 4.56], "In34": [-3.62, -0.58, 3.64], "O128": [-0.79, -5.02, 1.01], "O247": [-0.6, -3.51, 3.63], "O265": [1.01, 0.03, 5.44], "O91": [3.61, 0.42, 4.55], "Zn52": [3.13, 2.33, 4.42], "Zn42": [4.54, -1.09, 3.8], "Zn45": [-0.94, -5.27, 2.95]}, "top, those over 0.1 Å from the start": {"H272": [0.0, 0.0, 0.0], "H271": [-0.3, 0.3, 0.81], "O214": [0.56, -0.42, -1.14], "In28": [-0.47, 2.12, 0.02], "In26": [1.35, 0.68], "O94": [1.57, 1.91, -0.57], "O93": [-0.7, -2.33, 0.8], "Al177": [-0.51, -0.53, -2.53], "O114": [-2.35, 1.64, -0.54], "O194": [-2.2, -0.74, -2.1], "O267": [-0.7, 1.1, -3.35], "O87": [1.74, -1.48, 2.9], "O69": [2.21, -2.85, -1.02], "Zn48": [-1.37, -2.32, 2.61], "O197": [2.02, 0.66, -3.12], "O99": [-0.05, 3.73, -1.43], "O198": [2.18, -3.68, 1.58], "O121": [-3.47, -2.42, 2.29], "O67": [-1.84, -1.17, 4.36], "O247": [-0.56, -3.64, 3.81]}, "end, those over 0.1 Å from the start": {"H272": [-1.47, -0.46, 1.42], "H271": [-1.37, 0.1, 1.93], "O214": [0.41, -0.21, -1.0], "In28": [-0.37, 1.55, -0.04], "In26": [1.26, -1.88, 0.63], "O94": [1.63, 1.97, -0.49], "O93": [-0.75, -2.5, 0.59], "Al177": [-0.52, -0.49, -2.51], "O114": [-2.32, 1.59, -0.54], "O194": [-2.23, -0.77, -2.09], "O77": [-0.84, 2.35, 1.86], "O267": [-0.77, 1.13, -3.28], "O87": [1.68, -1.49, 2.86], "O69": [2.19, -2.83, -1.02], "Zn48": [-1.46, -2.62, 2.38], "O222": [0.0, -2.01, -3.16], "O99": [0.13, 3.51, -1.99], "O198": [2.18, -3.66, 1.53], "O67": [-1.17, 4.52], "O128": [-0.78, -5.17, 0.96], "O247": [-0.61, -3.67, 3.73], "Zn45": [-0.98, -5.34, 2.87]}}, "run_times": ["r²SCAN relaxation in our DFT code (270 atoms): 71 s on 16 vCPUs (AMD EPYC).", "r²SCAN single point with a search for lower states in our DFT code, 4 runs (270 to 271 atoms): 135 to 248 s each on 16 vCPUs (AMD EPYC, Intel Xeon).", "sketches of the reaction's routes from a model of springs: 4 s on 2 vCPUs (AMD EPYC).", "searches for saddles and their ends with a learned potential, and not DFT (271 atoms): 107 s on one shared H100.", "r²SCAN single point in our DFT code, 4 runs (271 atoms): 48 to 77 s each on 16 vCPUs (AMD EPYC, Intel Xeon).", "r²SCAN relaxation of a reaction's end in our DFT code, 8 runs (271 atoms): 137 to 452 s each on 16 vCPUs (AMD EPYC, Intel Xeon).", "r²SCAN elastic band in our DFT code (271 atoms): 1,915 s on 16 vCPUs (Intel Xeon).", "HSE06 relaxation in our DFT code (270 atoms): 19 s on one H200.", "HSE06 single point with a search for lower states in our DFT code, 4 runs (270 to 271 atoms): 35 to 36 s each on one H200.", "HSE06 relaxation of a reaction's end in our DFT code, 2 runs (271 atoms): 15 to 31 s each on one H200.", "HSE06 elastic band in our DFT code (271 atoms): 113 s on one H200.", "HISS single point with a search for lower states in our DFT code, 3 runs (271 atoms): 50 s each on one H200.", "HISS single point with a search for lower states in our DFT code (270 atoms): 63 s on one H100.", "r²SCAN displacements of hydrogen in our DFT code, 3 runs (271 atoms): 252 to 608 s each on 16 vCPUs (AMD EPYC, Intel Xeon)."]}